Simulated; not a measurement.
{"formula": "Pd2Au3In2", "space_group": "C2/m", "property": "electric field gradients and quadrupole couplings", "method": {"name": "r²SCAN", "program": "our DFT code", "known_error": "These runs use's own PAW data, which differ from the ground state's."}, "notes": ["The gradients are for atoms at rest. Vzz is the tensor's principal value of largest size. A coupling is the size of eQVzz/h, for the isotope's tabulated quadrupole moment Q (Stone, IAEA, INDC(NDS)-0833, 2021). A site's number counts its element's sites in the structure's order.", "Spin–orbit coupling is left out, which can move the gradients at and beside Au and In. In our tests it moved some heavy elements' by next to nothing, and Bi's in Bi₂Se₃ by over half."], "caution": "Some of these results are doubtful; see the notes after them.", "values": {"sites": {"Pd": {"Vzz_1e21_V_per_m2": 3.38, "asymmetry": 0.19, "isotope": "105Pd", "quadrupole_coupling_size_MHz": 53.9, "highest_NQR_line_MHz": 16.1}, "Au1": {"Vzz_1e21_V_per_m2": -10.3, "asymmetry": 0.42, "Vzz_axis": "at 47° to its shortest bond (to Pd)", "isotope": "197Au", "quadrupole_coupling_size_MHz": 136, "highest_NQR_line_MHz": 69.8}, "Au2": {"Vzz_1e21_V_per_m2": -7.2, "asymmetry": 0.01, "Vzz_axis": "at 47° to its shortest bond (to Au)", "isotope": "197Au", "quadrupole_coupling_size_MHz": 95.3, "highest_NQR_line_MHz": 47.6}, "In": {"Vzz_1e21_V_per_m2": 4.43, "asymmetry": 0.91, "isotope": "115In", "quadrupole_coupling_size_MHz": 82.6, "highest_NQR_line_MHz": 12.8}}}, "structure": {"cell": {"a": 8.887, "b": 4.138, "c": 6.798, "beta": 99.78}, "sites": [["Pd", "4i", 0.2877, 0, 0.8529], ["Au", "2a", 0, 0, 0], ["Au", "4i", 0.1385, 0, 0.4226], ["In", "4i", 0.4155, 0, 0.2615]], "relaxed_in": "r²SCAN", "starting_structure": "a calculated one from the Alexandria database"}, "ground_state": {"method": "r²SCAN", "program": "our DFT code", "energy_above_hull_meV_per_atom": 15, "magnetic_order": "none"}, "notes_on_the_results": {"notes": ["By Löwdin's projections in our DFT code, Au1's d orbitals hold 9.71 electrons, and dxy + dx²−y² − (dxz + dyz)/2 − dz² is −0.03, with z along the axis of Vzz; Au2's d orbitals hold 9.70 electrons, and dxy + dx²−y² − (dxz + dyz)/2 − dz² is −0.01, with z along the axis of Vzz. These counts move charge from anions to cations, so they compare only between sites with like neighbours, and to about 0.03 electron. A positive imbalance makes Vzz more positive, but uneven p orbitals, which aren't counted, often outweigh it.", "The gradient at Pd is what is left of large parts that cancel. In our repeats of gradients over 0.3 × 10²¹ V/m² that passed our other checks, our DFT code's and VASP's sizes differed by over a quarter at 3 of 36 sites of Pd.", "The gradient at Au1 and Au2 is less sure than the known error says. Those of linear gold(I) were 11 to 38% too small, and those of square-planar gold(III) up to 1.9 mm/s off, most of all where the measured one is near zero.", "At Pd and In, a coarser mesh of k-points may change the gradient by up to a quarter, or by 0.04 × 10²¹ V/m² where it is small.", "Where the asymmetry is near 1, Vzz's sign and axis say little."]}, "run_times": {"this_property": ["Our DFT code, r²SCAN single point with electric field gradients (7 atoms, 3,360 k-points): 72 s on 16 vCPUs (Intel Xeon).", "Our DFT code, r²SCAN single point with electric field gradients on a coarser k-mesh as a check (7 atoms, 1,600 k-points): 1.9 min on 4 vCPUs (Intel Xeon).", "Our DFT code, r²SCAN single point (7 atoms, 768 k-points): 15 s on 16 vCPUs (AMD EPYC).", "Together these used 31 vCPU-minutes."]}}